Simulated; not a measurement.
{"material": "amorphous Bi₅₆Zr₂₇Zn₁₇ oxide", "family": "optical oxide films and glasses", "design": {"base": "Bi", "second": "Zn", "second_percent": 17, "third": "Zr", "third_percent": 27, "fourth": null, "fourth_percent": 0}, "nominal_atomic_percent": {"Bi": 21.96, "O": 60.78, "Zn": 6.67, "Zr": 10.59}, "method": "One cell of this glass, which learned potentials quenched from the melt and DFT then relaxed. One cell's values scatter about the glass's. Springs kept the hot anions from pairing. So fast a quench leaves more disorder than a real glass has, and the composition may really crystallise or unmix. VASP then calculated the cells in r²SCAN+rVV10 at one k-point, without spin. A cell counts as relaxed if no force is over 0.15 eV/Å. A learned potential proposes how the ions follow a strain or a field, and directions in which it slides are pinned. That can leave one cell's modulus a fifth too high. The moduli are Voigt's averages, an upper bound. Neighbours are counted within 1.32 times the cation's usual distance to its three nearest anions, and their means are over the cations. The mean bond length averages each kind of bond's median. The formation energy is from the elements' crystals and molecules, whose runs had their own cutoff and k-meshes, with no correction. The electrons' responses are plain r²SCAN's. The spectrum is of independent electrons on a finer mesh, with the empty bands raised by HSE06's shift. Tauc's line is fitted where α is 30,000 to 200,000 per cm, and no gap is given where it ends well below the cells' lowest transitions. The index is at 633 nm, from ε∞ in a finite field, with that spectrum's dispersion.", "check_against_measurements": {"summary": "Against measurements on dense films and bulk glasses of oxides and oxynitrides, this method's mean error, and its root-mean-square error in a change, were: density 1% low and 5% (45 cases); Young's modulus 18% low and 21% (29 cases); index 1% high and 3% (34 cases); dielectric constant κ 3% low and 37% (76 cases); Tauc gap 13% low and 23% (31 cases, and 1 with no value). Over amorphous materials of all sorts, they were 1% high and 2% for 50 bond lengths, and 1% high and 13% for 53 coordination numbers. No formation energy or thermal conductivity was compared.", "properties": {"density": {"bar": "met", "least_change_taken_as_resolved": "12%"}, "Young's modulus": {"bar": "missed, with an error in a change of 21% (23% among films), against a bar of 11% and 64% for predicting no change", "least_change_taken_as_resolved": "26%"}, "refractive index": {"bar": "missed, with an error in a change of 4.1% among films, against a bar of 3.5% and 19% for predicting no change", "least_change_taken_as_resolved": "7%"}, "dielectric constant κ": {"bar": "missed, with an error in a change of 37% (45% among films), against a bar of 15% and 90% for predicting no change", "least_change_taken_as_resolved": "57%"}, "Tauc gap": {"bar": "missed, with an error in a change of 23%, against a bar of 9% and 39% for predicting no change", "least_change_taken_as_resolved": "26%"}, "mean bond length": {"bar": "missed, with an error in a change of 2.7% among films, against a bar of 2% and 22% for predicting no change", "least_change_taken_as_resolved": "4%"}, "mean coordination number": {"bar": "missed, with an error in a change of 13% (15% among films), against a bar of 10% and 69% for predicting no change", "least_change_taken_as_resolved": "17%"}}}, "atoms_in_the_cell": {"Bi": 22, "O": 62, "Zn": 7, "Zr": 11}, "density_g_per_cm3": 7.125, "youngs_modulus_gpa": 55.345, "mean_coordination": 5.0, "mean_bond_length_angstrom": 2.176, "formation_energy_ev_per_atom": -2.043, "bulk_modulus_gpa": 42.709, "shear_modulus_gpa": 21.551, "failures": [], "structure_from_the_learned_potential": {"cubic_cell_side_angstrom": 11.922, "positions_angstrom": {"Bi": [[10.419, 1.435, 4.808], [4.604, 11.312, 6.555], [10.699, 5.107, 10.878], [0.311, 0.062, 9.026], [8.184, 2.854, 10.048], [3.737, 9.13, 4.009], [5.745, 7.056, 6.776], [4.239, 3.25, 2.248], [8.423, 2.368, 1.883], [5.84, 3.353, 5.23], [0.702, 7.548, 2.827], [1.363, 5.306, 5.314], [11.262, 7.512, 6.845], [0.515, 3.483, 2.15], [0.501, 10.391, 5.149], [6.235, 9.808, 0.917], [0.952, 8.413, 11.207], [2.388, 11.596, 1.965], [2.003, 2.022, 6.572], [7.509, 11.254, 4.551], [2.027, 5.288, 8.797], [8.108, 7.761, 4.063]], "O": [[6.663, 1.488, 5.708], [0.914, 2.107, 0.448], [2.061, 7.22, 0.796], [5.165, 5.208, 1.847], [1.388, 7.248, 7.597], [6.214, 2.206, 2.027], [0.309, 7.78, 5.009], [6.501, 4.552, 10.205], [4.449, 3.36, 0.034], [6.524, 7.26, 8.773], [4.731, 0.376, 10.719], [9.013, 5.451, 8.329], [1.712, 4.009, 10.587], [9.389, 6.425, 5.193], [8.507, 0.641, 9.231], [7.327, 4.651, 5.914], [8.649, 0.845, 3.508], [9.292, 2.709, 6.904], [0.636, 0.547, 5.927], [2.766, 10.409, 0.278], [1.799, 9.49, 3.173], [3.504, 1.339, 1.089], [6.907, 8.462, 5.777], [4.077, 5.759, 9.089], [4.085, 11.014, 3.076], [3.349, 11.037, 8.196], [3.767, 1.207, 5.907], [2.925, 8.651, 9.846], [2.368, 4.405, 1.624], [1.226, 10.194, 9.463], [0.213, 5.384, 3.564], [10.228, 9.439, 1.181], [3.648, 2.756, 9.316], [11.697, 5.023, 0.852], [11.439, 5.176, 6.47], [9.582, 0.576, 0.937], [9.119, 9.689, 4.127], [7.46, 8.169, 0.871], [0.187, 9.637, 7.175], [9.877, 3.092, 11.647], [4.906, 8.35, 2.26], [2.717, 6.909, 3.394], [6.385, 11.65, 7.877], [7.542, 10.744, 2.307], [10.953, 7.357, 11.362], [1.22, 6.49, 10.28], [4.758, 6.921, 11.595], [9.656, 6.781, 2.442], [5.251, 9.826, 10.144], [7.674, 10.56, 11.112], [1.578, 3.21, 4.888], [6.656, 2.549, 8.342], [1.998, 0.657, 10.216], [2.529, 9.994, 5.891], [9.074, 0.047, 5.986], [7.09, 1.485, 11.193], [11.128, 11.806, 3.408], [9.684, 3.444, 3.491], [4.608, 4.017, 6.779], [11.071, 11.9, 10.715], [8.768, 5.946, 11.355], [4.234, 8.317, 7.611]], "Zn": [[11.089, 1.567, 11.874], [9.23, 11.598, 11.027], [5.456, 1.556, 0.302], [5.484, 5.047, 11.758], [1.607, 5.401, 0.059], [7.76, 6.064, 9.676], [10.123, 5.312, 3.592]], "Zr": [[6.503, 11.657, 9.909], [7.935, 1.203, 7.301], [3.312, 10.831, 10.319], [2.194, 9.152, 7.807], [9.247, 4.719, 6.583], [5.102, 3.822, 8.718], [9.34, 7.612, 0.699], [9.672, 10.94, 2.298], [2.695, 2.339, 11.163], [4.772, 7.825, 9.771], [3.916, 6.783, 1.647]]}}, "structure_relaxed_by_dft": {"cubic_cell_side_angstrom": 11.801, "positions_angstrom": {"Bi": [[10.355, 1.438, 4.778], [4.596, 11.216, 6.464], [10.656, 5.059, 10.632], [0.188, 11.791, 8.827], [8.132, 2.85, 9.985], [3.67, 9.009, 4.047], [5.75, 7.054, 6.657], [4.142, 3.207, 2.243], [8.324, 2.318, 1.904], [5.717, 3.205, 5.187], [0.607, 7.512, 2.742], [1.42, 5.384, 5.226], [11.053, 7.416, 6.809], [0.458, 3.508, 2.127], [0.406, 10.266, 5.079], [6.122, 9.679, 0.929], [0.875, 8.399, 11.074], [2.326, 11.501, 2.017], [2.024, 2.106, 6.462], [7.478, 11.027, 4.577], [2.006, 5.195, 8.695], [8.041, 7.715, 3.929]], "O": [[6.643, 1.362, 5.657], [0.972, 2.037, 0.514], [2.014, 7.202, 0.823], [5.153, 5.152, 1.888], [1.346, 7.154, 7.499], [6.156, 2.141, 2.107], [0.276, 7.721, 4.975], [6.427, 4.534, 10.093], [4.396, 3.347, 0.025], [6.505, 7.258, 8.674], [4.613, 0.474, 10.548], [8.983, 5.403, 8.26], [1.625, 3.939, 10.501], [9.239, 6.394, 5.176], [8.457, 0.615, 9.176], [7.236, 4.501, 5.906], [8.6, 0.78, 3.479], [9.293, 2.636, 6.883], [0.684, 0.576, 5.841], [2.663, 10.335, 0.282], [1.733, 9.436, 3.161], [3.503, 1.309, 1.081], [6.819, 8.566, 5.65], [4.046, 5.728, 9.017], [4.066, 10.894, 3.09], [3.297, 10.951, 8.086], [3.849, 1.323, 5.845], [2.883, 8.56, 9.75], [2.34, 4.464, 1.665], [1.207, 10.067, 9.369], [0.192, 5.382, 3.505], [10.2, 9.277, 1.167], [3.516, 2.791, 9.141], [11.542, 5.079, 0.798], [11.32, 5.136, 6.371], [9.485, 0.546, 0.926], [9.182, 9.554, 4.126], [7.362, 8.025, 0.759], [0.117, 9.576, 7.171], [9.901, 2.997, 11.399], [4.895, 8.215, 2.308], [2.641, 6.86, 3.435], [6.37, 11.44, 7.791], [7.509, 10.452, 2.352], [10.695, 7.373, 10.965], [1.185, 6.442, 10.173], [4.673, 6.866, 11.511], [9.568, 6.742, 2.424], [5.17, 9.768, 10.065], [7.542, 10.451, 11.037], [1.667, 3.248, 4.709], [6.541, 2.426, 8.281], [1.895, 0.677, 10.0], [2.455, 9.899, 5.821], [9.089, 11.782, 5.979], [7.051, 1.471, 11.16], [11.108, 11.692, 3.322], [9.536, 3.418, 3.571], [4.521, 4.075, 6.71], [10.98, 11.638, 10.63], [8.686, 5.753, 11.266], [4.195, 8.249, 7.5]], "Zn": [[11.056, 1.455, 11.746], [9.126, 11.444, 10.924], [5.403, 1.517, 0.35], [5.472, 5.021, 11.686], [1.622, 5.383, 0.04], [7.701, 6.032, 9.584], [9.997, 5.275, 3.599]], "Zr": [[6.409, 11.569, 9.818], [7.921, 1.147, 7.251], [3.227, 10.743, 10.201], [2.143, 9.047, 7.707], [9.155, 4.635, 6.506], [5.057, 3.785, 8.628], [9.239, 7.485, 0.609], [9.627, 10.798, 2.268], [2.667, 2.269, 11.011], [4.722, 7.744, 9.68], [3.85, 6.691, 1.681]]}}, "run_times": ["melt and quench on the learned potential PET-MAD-S 1.6 (with VASP's single points, to correct its pressure), 6 runs (99 to 102 atoms): 5,942 to 11,478 s each on 4 vCPUs (AMD EPYC).", "r²SCAN+rVV10 relaxation in VASP, 6 runs (99 to 102 atoms): 1,097 to 6,025 s each on 16 vCPUs (AMD EPYC, Intel Xeon).", "r²SCAN response to a field in VASP, with no result: 10,721 s on 16 vCPUs (Intel Xeon).", "r²SCAN+rVV10 elastic constants in VASP, 6 runs (99 to 102 atoms): 2,297 to 3,053 s each on 16 vCPUs (AMD EPYC, Intel Xeon).", "HSE06 levels in VASP, 4 runs (99 to 102 atoms): 313 to 421 s each on 16 vCPUs (AMD EPYC, Intel Xeon).", "r²SCAN optical spectrum in VASP, 4 runs (99 to 102 atoms): 698 to 1,124 s each on 16 vCPUs (AMD EPYC).", "r²SCAN response to a field in VASP, 3 runs (99 to 100 atoms): 2,846 to 5,604 s each on 16 vCPUs (AMD EPYC).", "a step, with no result, 3 runs: 2,965 to 10,189 s each on 16 vCPUs (AMD EPYC, Intel Xeon).", "r²SCAN+rVV10 force constants in VASP, 2 runs (99 to 100 atoms): 1,269 to 1,494 s each on 16 vCPUs (AMD EPYC, Intel Xeon)."]}